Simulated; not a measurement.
{"formula": "AsI3F6", "space_group": "P-1", "property": "spin–orbit splittings at the band edges", "method": {"name": "r²SCAN with spin–orbit coupling", "program": "dft", "known_error": "In our tests on 11 semiconductors with no atom heavier than tellurium, r²SCAN's split-off energies were typically 5% under the measured ones (in Carrier and Wei, arXiv:cond-mat/0403409), while its gaps are usually too narrow, and its spin splittings have had only one test against measurement (Sakano et al., arXiv:1205.3005)."}, "notes": ["The bands, and so the gap, were made self-consistent with spin–orbit coupling, with no atom moved.", "The crystal has an inversion, which with time reversal keeps every level twofold, so no band's spins are split.", "Coordinates of k are in the reciprocal axes of the conventional cell."], "caution": "The crystal's structure or ground state is in some doubt; see the notes after the results.", "structure": {"cell": {"a": 5.667, "b": 7.933, "c": 10.324, "alpha": 90.88, "beta": 77.01, "gamma": 78.87}, "sites": [["As", "2i", 0.0466, 0.2306, 0.1912], ["I", "2i", 0.2712, 0.2371, 0.5323], ["I", "2i", 0.3155, 0.159, 0.7797], ["I", "2i", 0.405, 0.6268, 0.166], ["F", "2i", 0.0259, 0.0425, 0.2756], ["F", "2i", 0.078, 0.4187, 0.1089], ["F", "2i", 0.1643, 0.8104, 0.8965], ["F", "2i", 0.1845, 0.6539, 0.6835], ["F", "2i", 0.2688, 0.269, 0.2772], ["F", "2i", 0.2873, 0.1135, 0.0681]], "relaxed_in": "r²SCAN+rVV10", "starting_structure": "a measured one from the Crystallography Open Database"}, "values": {"r²SCAN_gap_without_the_coupling_eV": 1.56, "r²SCAN_gap_with_the_coupling_eV": 1.52, "valence_top_at": "zone-boundary point k = (0.5, 0, 0.5)", "conduction_bottom_at": "near k = (0.25, 0.38, −0.29)", "valence_spin_splitting_meV": 0, "valence_spin_splitting_coefficient_α_eV_Å": 0, "conduction_spin_splitting_meV": 0, "conduction_spin_splitting_coefficient_α_eV_Å": 0}, "ground_state": {"method": "r²SCAN+rVV10", "program": "dft", "energy_above_hull_meV_per_atom": 6, "magnetic_order": "none"}, "notes_on_the_results": {"notes": ["Without the coupling, neither edge is a threefold level that lies clear of the other bands, so no split-off energy is given.", "The remaining notes are on the crystal's structure and ground state.", "Its volume ends 8% smaller than in the measured structure from which it began. The calculation leaves out thermal and zero-point expansion.", "In our tests on crystals of molecules, so narrow a gap in r²SCAN+rVV10 was typically 25 to 40% narrower than HSE06's, which may itself be too narrow."]}, "run_times": {"this_property": ["r²SCAN single point, 2 runs (20 atoms): 22 s (24 k-points) and 64 s (105 k-points) on 4 vCPUs (Intel Xeon 6975P-C).", "r²SCAN single point with band energies, 3 runs (20 atoms, 24 k-points): from 14 s (bands at 15 k-points) to 95 s (bands at 68 k-points) on 4 vCPUs, summing to 2.7 min.", "r²SCAN+SOC single point with band energies (20 atoms, 24 k-points, with a search for the band edges over many further k-points): 32 s on 16 vCPUs (Intel Xeon).", "Together these used 25 vCPU-minutes."]}}